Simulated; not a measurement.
{"title": "Hydrogen transfer between ligands, on hydroxylated monoclinic ZrO₂(-111), with 4.5 bridging OH per nm²: first Zr(NMe₂)₄ binds at O–H and loses NMe₂ as HNMe₂; and in this step one grafted NMe₂ takes a hydrogen from another and leaves as HNMe₂", "sort": "hydrogen transfer between ligands", "process": "Steps of this sort occur in a precursor's thermal decomposition, as in chemical vapour deposition. These molecules and this surface are one of many combinations that were calculated for comparison, and need not be a working process.", "equation": "O–Zr(NMe₂)₃* → O–Zr(NMe₂)(NMeCH₂)* + HNMe₂", "notation": "A star marks what is bound to the surface. The atoms before a grafted atom count the surface's hydrogens that its ligands have taken, and it may be bonded to more. NMe₂ is dimethylamido.", "surface": "hydroxylated monoclinic ZrO₂(-111), with 4.5 bridging OH per nm², carrying the product of O–H* + Zr(NMe₂)₄ → O–Zr(NMe₂)₃* + HNMe₂. Its Zr atom is bonded to two O of the face's own", "molecules": ["Zr(NMe₂)₄, tetrakis(dimethylamido)zirconium (TDMAZ)", "HNMe₂, dimethylamine"], "series": [{"series": "on several surfaces: first Zr(NMe₂)₄ binds at X–H and loses NMe₂ as HNMe₂; and in this step one grafted NMe₂ takes a hydrogen from another and leaves as HNMe₂", "what_changes": "the surface", "here": "hydroxylated monoclinic ZrO₂(-111), with 4.5 bridging OH per nm²"}, {"series": "on hydroxylated monoclinic ZrO₂(-111), with 4.5 bridging OH per nm²: first a precursor of Zr binds at O–H and loses NMe₂ as HNMe₂; and in this step one grafted NMe₂ takes a hydrogen from another and leaves as HNMe₂", "what_changes": "the rest of the precursor", "here": "Zr(NMe₂)₄"}], "method": {"slab": "The slab was cut from the bulk crystal, with 3 trilayers, of which the lowest is held. Water was split on it, at places that were sought with the learned potential PET-MAD and ranked in r²SCAN+rVV10. Its back has the same ending, which is held too. The cell has r²SCAN+rVV10's own lattice constants. Every OH bridges two Zr, whereas half of those on the like face of HfO₂ are terminal, so the two differ in their sites as well as their cation. For this record DFT relaxed all but the 45 held atoms of the slab's 153 (Zr₃₇C₆H₂₉N₃O₇₈), in a periodic cell of 11.97 by 12.18 Å at 114° (1.33 nm²) that is 27.5 Å high.", "dft": "Plane-wave PAW DFT in our DFT code, with a cutoff of 540 eV (around which the plane waves fade out), the Γ point alone, Gaussian smearing of 0.01 eV and a dipole correction. Each gas is one molecule in a box, at the same cutoff. Structures were converged on r²SCAN+rVV10's own forces, to 0.03 eV/Å unless a doubt says otherwise, by our optimiser, in which a learned potential only chooses the next point. Each energy is then a single point with a search for lower electronic states, magnetic ones included. The values in HSE06-D3(BJ), rev-vdW-DF2, RPBE and ωB97M-V are such single points on r²SCAN+rVV10's structures, and not those methods' own minima or saddles. RPBE has no dispersion term, so can put a state that dispersion binds, as it does a large adsorbed molecule, far too high.", "search": "Paths were searched with the potential PET-MAD (PET-MAD-S 1.6, learned from r²SCAN without spin), with D3(BJ) added. From 6 choices of reacting atoms it relaxed 192 poses with the bonds half made, tried to climb from 24 of them to saddles, and drove the bonds from 20 other starts, and found 44 paths, repeats included. The choices were of these sorts: from a CH₃ bonded to one N; from a CH₃ bonded to one N and one Zr. A second learned potential made 143 further searches for saddles. The path that is given began as the second potential's proposal. 5 of the lowest paths were then tried in DFT. The record gives one that runs downhill from the gas if there is one, and otherwise the lowest, preferring those without side reactions. Each saddle has a negative curvature in DFT, and was followed down on both sides. A lower path, or another reaction altogether, may exist.", "zero_point_terms": "They are harmonic, from the vibrations of 15 atoms at and around the reacting bonds, with all the others held. Each is for r²SCAN+rVV10's own states, and needn't suit a method whose value is between others."}, "known_errors": ["This sort of step hasn't been checked against measurements. Where 17 of our saddles' energies from the gas were set against experiments, mostly for small molecules on silicon and metals, r²SCAN+rVV10 was off by 0.38 eV on average (70% of their mean size), and too low in 16. On the same structures the error was 0.30 eV (55%) in rev-vdW-DF2, 0.28 eV (51%) in RPBE.", "In 97 random steps of this kind, searched with one potential, a second search with twice the tries found a path more than 0.1 eV lower, or one with no barrier, in 16, where barriers averaged 0.9 eV. Three slower ones hadn't ended, and neither search can find a mechanism that wasn't among its routes.", "On our structures, mostly of non-metals, VASP's single points repeated 133 of r²SCAN+rVV10's barriers to 0.008 eV on average (1% of their mean size), and 159 reaction energies to 0.012 eV (1%). A finer k-mesh moved such values by under 0.01 eV on average (under 1%), and by 0.17 eV at most.", "Energies are electronic ones, extrapolated to no smearing, with no zero-point, thermal or entropy terms and no spin–orbit coupling. They hold for this slab and coverage, and the slab's size wasn't varied for this case."], "reacting_bonds": {"site_and_mechanism": "from a CH₃ bonded to one N", "bonds_to_form": ["H150–N128", "Zr126–C145"], "bonds_to_break": ["C145–H150"], "bonds_free_to_break_or_stay": ["Zr126–N128"]}, "outcome": "One saddle was found on the path. The path's largest rise is from the surface before the step to the products apart.", "values": [{"quantity": "barrier", "definition": "The energy of the saddle less that of the surface before the step.", "eV": {"r²SCAN+rVV10": 1.59, "HSE06-D3(BJ)": 1.59, "rev-vdW-DF2": 1.52, "RPBE": 1.53, "ωB97M-V": 1.77}, "agreement": "The slab's 4 methods with dispersion span 0.25 eV, or 16% of r²SCAN+rVV10's value.", "zero_point_term_to_add_eV": {"r²SCAN+rVV10": -0.12}}, {"quantity": "reverse barrier", "definition": "The energy of the saddle less that of the path's end.", "eV": {"r²SCAN+rVV10": 0.61, "HSE06-D3(BJ)": 0.65, "rev-vdW-DF2": 0.57, "RPBE": 0.61, "ωB97M-V": 0.8}, "agreement": "The slab's 4 methods with dispersion span 0.23 eV, or 38% of r²SCAN+rVV10's value.", "zero_point_term_to_add_eV": {"r²SCAN+rVV10": -0.17}}, {"quantity": "largest rise", "definition": "Each method's own largest rise from one state to a later one, between the reactants and the products, among the states that it calculated. In r²SCAN+rVV10 it's from the surface before the step to the products apart.", "eV": {"r²SCAN+rVV10": 2.22, "HSE06-D3(BJ)": 2.15, "rev-vdW-DF2": 2.1, "RPBE": 1.53, "ωB97M-V": 2.25}, "agreement": "The slab's 4 methods with dispersion span 0.15 eV, or 7% of r²SCAN+rVV10's value.", "zero_point_term_to_add_eV": {"r²SCAN+rVV10": -0.03}}, {"quantity": "reaction energy", "definition": "The energy of the products apart less that of the surface before the step. It's negative where the step releases energy. The surface after was relaxed from this path's end, and may not be in its lowest form.", "eV": {"r²SCAN+rVV10": 2.22, "HSE06-D3(BJ)": 2.15, "rev-vdW-DF2": 2.1, "RPBE": 1.4, "ωB97M-V": 2.25}, "agreement": "The slab's 4 methods with dispersion agree on the sign, and span 0.15 eV, or 7% of r²SCAN+rVV10's value. RPBE, without dispersion, has the same sign as r²SCAN+rVV10.", "zero_point_term_to_add_eV": {"r²SCAN+rVV10": -0.03}}, {"quantity": "reaction energy to the lowest product found", "definition": "The same equation's energy, to the lowest product of a separate search over sites and conformers, which a learned potential proposed and DFT relaxed. No path to that product was calculated. This case's series take this value. Its route or site, before it relaxed: from a CH₃ bonded to one N. In it Zr103 is bonded to O82, O111, O114, O86, O107, O117 and C129; Zr126 is bonded to O119, N128, O107, N146 and C129; C129 is bonded to H133, H135, N128, Zr126 and Zr103.", "eV": {"r²SCAN+rVV10": 2.11, "HSE06-D3(BJ)": 1.98, "rev-vdW-DF2": 1.96, "RPBE": 1.05, "ωB97M-V": 2.13}, "agreement": "The slab's 4 methods with dispersion agree on the sign, and span 0.17 eV, or 8% of r²SCAN+rVV10's value. RPBE, without dispersion, has the same sign as r²SCAN+rVV10."}, {"quantity": "reaction energy before anything leaves", "definition": "The energy of the path's end less that of the surface before the step.", "eV": {"r²SCAN+rVV10": 0.98, "HSE06-D3(BJ)": 0.94, "rev-vdW-DF2": 0.95, "RPBE": 0.91, "ωB97M-V": 0.97}, "agreement": "The slab's 4 methods with dispersion agree on the sign, and span 0.04 eV, or 4% of r²SCAN+rVV10's value. RPBE, without dispersion, has the same sign as r²SCAN+rVV10.", "zero_point_term_to_add_eV": {"r²SCAN+rVV10": 0.04}}, {"quantity": "desorption energy of what leaves", "definition": "The energy of the products apart less that of the path's end. It includes the surface's relaxation afterwards, and no barrier to it was searched for.", "eV": {"r²SCAN+rVV10": 1.24, "HSE06-D3(BJ)": 1.21, "rev-vdW-DF2": 1.15, "RPBE": 0.49, "ωB97M-V": 1.28}, "agreement": "The slab's 4 methods with dispersion agree on the sign, and span 0.13 eV, or 10% of r²SCAN+rVV10's value. RPBE, without dispersion, has the same sign as r²SCAN+rVV10.", "zero_point_term_to_add_eV": {"r²SCAN+rVV10": -0.08}}], "rate_constants": {"about": "log₁₀ of rates in s⁻¹ over one saddle at one site, by harmonic transition-state theory. Each takes its method's energies, and r²SCAN+rVV10's quantum vibrations of the atoms that the zero-point terms cover, with those under 50 cm⁻¹ raised to that. The spread is that of the methods with dispersion. It isn't the whole error, since tunnelling, other paths, anharmonic motion and the other atoms' entropy are left out. None is given where a barrier is too low for the theory, or from a molecule that the method binds by under 3kT. They haven't been checked against measurements, and aren't rates of growth or etching.", "tables": [{"of": "From the surface before the step over the saddle. The products lie above this saddle, so the whole step can be far slower.", "rates": [{"celsius": 100, "log10_per_second": {"r²SCAN+rVV10": -7.4, "HSE06-D3(BJ)": -7.4, "rev-vdW-DF2": -6.5, "RPBE": -6.5, "ωB97M-V": -9.8}, "spread_in_decades": 3.3}, {"celsius": 200, "log10_per_second": {"r²SCAN+rVV10": -3.2, "HSE06-D3(BJ)": -3.2, "rev-vdW-DF2": -2.5, "RPBE": -2.5, "ωB97M-V": -5.1}, "spread_in_decades": 2.6}, {"celsius": 300, "log10_per_second": {"r²SCAN+rVV10": -0.4, "HSE06-D3(BJ)": -0.4, "rev-vdW-DF2": 0.2, "RPBE": 0.2, "ωB97M-V": -2.0}, "spread_in_decades": 2.2}, {"celsius": 400, "log10_per_second": {"r²SCAN+rVV10": 1.5, "HSE06-D3(BJ)": 1.5, "rev-vdW-DF2": 2.0, "RPBE": 2.0, "ωB97M-V": 0.2}, "spread_in_decades": 1.8}]}, {"of": "Backwards from the path's end over the saddle. The molecule can desorb instead, so this doesn't rank gases by how readily they react.", "rates": [{"celsius": 100, "log10_per_second": {"r²SCAN+rVV10": 6.8, "HSE06-D3(BJ)": 6.3, "rev-vdW-DF2": 7.3, "RPBE": 6.8, "ωB97M-V": 4.2}, "spread_in_decades": 3.1}, {"celsius": 200, "log10_per_second": {"r²SCAN+rVV10": 8.1, "HSE06-D3(BJ)": 7.8, "rev-vdW-DF2": 8.6, "RPBE": 8.1, "ωB97M-V": 6.1}, "spread_in_decades": 2.5}, {"celsius": 300, "log10_per_second": {"r²SCAN+rVV10": 9.0, "HSE06-D3(BJ)": 8.7, "rev-vdW-DF2": 9.4, "RPBE": 9.0, "ωB97M-V": 7.3}, "spread_in_decades": 2.1}, {"celsius": 400, "log10_per_second": {"r²SCAN+rVV10": 9.6, "HSE06-D3(BJ)": 9.4, "rev-vdW-DF2": 9.9, "RPBE": 9.6, "ωB97M-V": 8.2}, "spread_in_decades": 1.7}]}]}, "states": {"about": "All of these are r²SCAN+rVV10's, unless a key names another method. An atom's number is its place in the cell, and a bonded neighbour is any atom within about 1.3 times the sum of the covalent radii, which at a saddle can be a mere contact. Energies count from the surface before the step, with any arriving gas far away. An imaginary wavenumber is from DFT's curvature along a direction that the optimiser's model gave, so its size is a lower limit. Stiff vibrations are the harmonic ones above 1300 cm⁻¹, of the atoms around the reacting bonds alone. A slab's gap and edges are those of the whole thin slab at its k-points, surface states and underside included, so they aren't the material's own. Where a molecule has no bound empty level, its LUMO is a state of its box. The dipole is the whole cell's, and is positive where its positive end is on top.", "in_order": [{"state": "the surface before the step", "is": "a minimum", "energy_eV": 0.0, "lengths_Å": {"H150–N128": 2.87, "Zr126–C145": 3.11, "C145–H150": 1.1, "Zr126–N128": 2.09}, "bonded_neighbours_Å": {"Zr126": "O119 1.91, O107 2.20, N128 2.09, N146 2.19, N137 2.21, C147 2.86, C136 2.89", "N128": "C129 1.44, C127 1.45, Zr126 2.09", "C145": "H148 1.09, H150 1.10, H149 1.10, N146 1.46", "H150": "C145 1.10"}, "bader_charges_e": {"Zr126": 2.45, "N128": -1.25, "C145": 0.38, "H150": -0.01}, "gap_eV": {"r²SCAN+rVV10": 3.15, "HSE06-D3(BJ)": 4.14}, "band_edges_from_the_vacuum_eV": {"r²SCAN+rVV10": {"highest_filled": -4.98, "lowest_empty": -1.83}, "HSE06-D3(BJ)": {"highest_filled": -5.58, "lowest_empty": -1.44}}, "dipole_e_Å": 0.21}, {"state": "the path's start", "is": "a minimum", "energy_eV": 0.0, "lengths_Å": {"H150–N128": 2.92, "Zr126–C145": 3.11, "C145–H150": 1.1, "Zr126–N128": 2.09}}, {"state": "the saddle", "is": "a saddle", "energy_eV": 1.59, "lengths_Å": {"H150–N128": 1.36, "Zr126–C145": 2.37, "C145–H150": 1.52, "Zr126–N128": 2.28}, "angles_deg": {"C145–H150–N128": 160, "Zr126–N128–H150": 62, "H150–C145–Zr126": 58, "N128–Zr126–C145": 75}, "imaginary_wavenumber_per_cm": 1391, "bonded_neighbours_Å": {"Zr126": "O119 1.91, O107 2.17, H150 2.04, N146 2.14, N137 2.23, N128 2.28, C145 2.37, C147 2.74", "N128": "C129 1.45, C127 1.45, Zr126 2.28", "C145": "H148 1.09, H149 1.09, N146 1.47, Zr126 2.37", "H150": "Zr126 2.04"}, "bader_charges_e": {"Zr126": 2.41, "N128": -1.21, "C145": -0.03, "H150": 0.28}, "gap_eV": {"r²SCAN+rVV10": 2.52, "HSE06-D3(BJ)": 3.47}, "dipole_e_Å": 0.29}, {"state": "the path's end", "is": "a minimum", "energy_eV": 0.98, "lengths_Å": {"H150–N128": 1.02, "Zr126–C145": 2.28, "C145–H150": 2.53, "Zr126–N128": 2.45}, "bonded_neighbours_Å": {"Zr126": "O119 1.92, O107 2.17, N146 2.16, N137 2.24, N128 2.45, C145 2.28, C147 2.72", "N128": "H150 1.02, C129 1.46, C127 1.47, Zr126 2.45", "C145": "H148 1.09, H149 1.09, N146 1.46, Zr126 2.28", "H150": "N128 1.02"}, "bader_charges_e": {"Zr126": 2.33, "N128": -1.12, "C145": -0.09, "H150": 0.39}, "gap_eV": {"r²SCAN+rVV10": 2.59, "HSE06-D3(BJ)": 3.49}, "dipole_e_Å": 0.66}, {"state": "the surface after the step", "is": "a minimum", "lengths_Å": {"Zr126–C145": 2.26}, "stiff_vibrations_per_cm": [1451, 3037, 3104], "bonded_neighbours_Å": {"Zr126": "O119 1.92, O107 2.09, N146 2.15, N137 2.18, C145 2.26, C147 2.70", "C145": "H149 1.09, H148 1.09, N146 1.46, Zr126 2.26"}, "bader_charges_e": {"Zr126": 2.3, "C145": -0.11}, "gap_eV": {"r²SCAN+rVV10": 2.46, "HSE06-D3(BJ)": 3.35}, "band_edges_from_the_vacuum_eV": {"r²SCAN+rVV10": {"highest_filled": -4.39, "lowest_empty": -1.92}, "HSE06-D3(BJ)": {"highest_filled": -4.88, "lowest_empty": -1.53}}, "dipole_e_Å": 0.16}, {"state": "the leaving gas", "is": "a molecule of C₂H₇N", "lengths_Å": {"H150–N128": 1.01}, "bonded_neighbours_Å": {"N128": "H150 1.01, C129 1.45, C127 1.45", "H150": "N128 1.01"}, "bader_charges_e": {"N128": -1.03, "H150": 0.34}, "homo_lumo_gap_eV": {"r²SCAN+rVV10": 5.15, "HSE06-D3(BJ)": 5.6}}]}, "structures": {"about": "Positions in Å of the reacting groups and the atoms that hold them, with the vacuum along +z. The slab is periodic in its plane, so two bonded atoms may be printed a cell apart. The minima and saddles are r²SCAN+rVV10's.", "the path's start": "O107 9.83 1.66 15.10; O119 7.53 1.57 16.41; Zr126 9.26 1.56 17.23; C127 7.62 1.29 19.78; N128 8.98 1.45 19.29; C129 9.91 1.51 20.40; H130 7.50 0.36 20.37; H131 7.33 2.12 20.44; H132 6.91 1.25 18.95; H133 9.67 2.33 21.08; H134 10.93 1.65 20.05; H135 9.89 0.58 21.00; N137 10.16 3.58 17.16; C145 9.68 -1.49 17.71; N146 10.26 -0.37 16.97; C147 11.59 -0.09 17.52; H148 8.63 -1.63 17.44; H149 10.20 -2.43 17.48; H150 9.75 -1.33 18.79", "the saddle": "O107 9.80 1.69 15.08; O119 7.53 1.54 16.38; Zr126 9.25 1.51 17.18; C127 7.17 2.00 19.62; N128 8.53 1.56 19.34; C129 9.33 1.51 20.55; H130 6.69 1.36 20.37; H131 7.15 3.03 20.01; H132 6.58 1.98 18.70; H133 9.54 2.51 20.95; H134 10.29 1.02 20.35; H135 8.83 0.94 21.34; N137 10.15 3.55 17.20; C145 9.37 -0.74 17.92; N146 10.33 -0.32 16.90; C147 11.57 0.09 17.54; H148 8.58 -1.35 17.48; H149 9.84 -1.29 18.74; H150 8.73 0.34 18.77", "the path's end": "O107 9.79 1.70 15.09; O119 7.50 1.55 16.36; Zr126 9.23 1.51 17.18; C127 6.73 2.56 19.27; N128 8.00 1.83 19.28; C129 8.78 2.07 20.49; H130 6.11 2.29 20.14; H131 6.91 3.63 19.29; H132 6.19 2.32 18.35; H133 9.10 3.11 20.52; H134 9.66 1.43 20.49; H135 8.20 1.87 21.40; N137 10.17 3.54 17.29; C145 9.39 -0.64 17.92; N146 10.36 -0.31 16.88; C147 11.57 0.17 17.53; H148 8.62 -1.31 17.53; H149 9.85 -1.06 18.82; H150 7.81 0.83 19.23"}, "run_times": ["search for the lowest product with the learned potential PET-MAD and D3(BJ), 2 runs (153 to 163 atoms): 709 to 948 s each on 16 vCPUs (AMD EPYC).", "first guesses at the step's saddles with the learned potential PET-MAD and D3(BJ), 2 runs (153 to 163 atoms): 576 to 790 s each on 16 vCPUs (AMD EPYC).", "relaxations with a learned potential, and not DFT, 2 runs (143 to 153 atoms): 14 to 68 s each on one shared H100.", "checks of the proposed structures with the learned potential PET-MAD and D3(BJ), 3 runs (153 to 163 atoms): 56 to 175 s each on 8 vCPUs (AMD EPYC, Intel Xeon).", "r²SCAN+rVV10 relaxation in our DFT code, with the learned potential PET-MAD choosing the steps, 9 runs (126 to 153 atoms): 38 to 518 s each on 16 vCPUs (AMD EPYC, Intel Xeon).", "r²SCAN+rVV10 single point in our DFT code, with a search for lower electronic states, 14 runs (126 to 153 atoms): 76 to 798 s each on 16 vCPUs (AMD EPYC, Intel Xeon, Intel Xeon 6975P-C).", "r²SCAN+rVV10 relaxation of a molecule in our DFT code, with the learned potential PET-MAD choosing the steps (37 atoms): 56 s on 16 vCPUs (AMD EPYC).", "r²SCAN+rVV10 single point of a molecule in our DFT code, with a search for lower electronic states (37 atoms): 48 s on 16 vCPUs (AMD EPYC).", "search for the step's paths with the learned potential PET-MAD and D3(BJ) (153 atoms): 1,744 s on 16 vCPUs (Intel Xeon).", "searches for saddles and their ends with a learned potential, and not DFT, 3 runs (153 atoms): 15 to 88 s each on one shared H100.", "turning groups about their bonds, with no energies: 2 s on 4 vCPUs (Intel Xeon).", "r²SCAN+rVV10 search for saddles and their ends in our DFT code, with the learned potential PET-MAD choosing the steps (153 atoms): 2,235 s on 16 vCPUs (AMD EPYC).", "r²SCAN+rVV10 relaxation of a molecule in our DFT code, with the learned potential PET-MAD choosing the steps, 2 runs (10 atoms): 32 to 35 s each on 8 vCPUs (AMD EPYC, Intel Xeon).", "r²SCAN+rVV10 single point of a molecule in our DFT code, with a search for lower electronic states, 2 runs (10 atoms): 26 to 49 s each on 8 vCPUs (AMD EPYC, Intel Xeon).", "rev-vdW-DF2 single point in our DFT code, with a search for lower electronic states, 2 runs (143 to 153 atoms): 51 to 126 s each on 16 vCPUs (AMD EPYC).", "RPBE single point in our DFT code, with a search for lower electronic states, 2 runs (143 to 153 atoms): 34 to 45 s each on 16 vCPUs (AMD EPYC).", "HSE06-D3(BJ) single point in our DFT code, with a search for lower electronic states (143 atoms): 28 s on one H100.", "ωB97M-V single point in our DFT code, with a search for lower electronic states (143 atoms): 50 s on one H100.", "rev-vdW-DF2 single point of a molecule in our DFT code, with a search for lower electronic states (10 atoms): 26 s on 8 vCPUs (AMD EPYC).", "RPBE single point of a molecule in our DFT code, with a search for lower electronic states (10 atoms): 16 s on 8 vCPUs (AMD EPYC).", "HSE06-D3(BJ) single point of a molecule in our DFT code, with a search for lower electronic states (10 atoms): 31 s on 8 vCPUs (AMD EPYC).", "ωB97M-V single point of a molecule in our DFT code, with a search for lower electronic states (10 atoms): 71 s on 8 vCPUs (AMD EPYC).", "HSE06-D3(BJ) single point in our DFT code, with a search for lower electronic states (153 atoms): 19 s on one H200.", "ωB97M-V single point in our DFT code, with a search for lower electronic states (153 atoms): 45 s on one H200.", "rev-vdW-DF2 single points on 3 structures in our DFT code, with a search for lower electronic states (153 atoms): 218 s on 16 vCPUs (AMD EPYC).", "RPBE single points on 3 structures in our DFT code, with a search for lower electronic states (153 atoms): 394 s on 16 vCPUs (Intel Xeon).", "HSE06-D3(BJ) single points on 3 structures in our DFT code, with a search for lower electronic states (153 atoms): 80 s on one H100.", "ωB97M-V single points on 3 structures in our DFT code, with a search for lower electronic states (153 atoms): 154 s on one H100.", "r²SCAN+rVV10 force constants by finite differences in our DFT code, 4 runs (143 to 153 atoms): 586 to 2,466 s each on 16 vCPUs (AMD EPYC, Intel Xeon, Intel Xeon 6975P-C).", "r²SCAN+rVV10 force constants by finite differences in our DFT code (10 atoms): 254 s on 8 vCPUs (Intel Xeon)."]}